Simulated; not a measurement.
{"formula": "Cs3PtO2", "space_group": "Pnnm", "property": "magnetic ground state among collinear orders", "method": {"name": "r²SCAN+rVV10", "program": "dft", "known_error": "On insulators without a U in our tests, it told rightly whether a magnet has a net moment or is an antiferromagnet in 124 of 135, missed measured ordered moments by 0.4 μB on average, and gave an order to 9 of 22 that really have none. Its competing phases and elements may have used any of our builds. Put on one zero, their energies agreed within 0.13 meV per atom in nine of ten, but about one magnetic run in fifty ended in another state."}, "notes": ["The moments are spins alone, and a site's is that within a sphere whose radius is about 0.4 of its atom's shortest bond.", "The values with spin–orbit coupling rest on a further run, with no atom moved and the spins started along c. All the others leave it out.", "Without a U, the gap in r²SCAN+rVV10 of a compound with moments on an open d shell can be several times too narrow.", "The magnetic orders were compared without spin–orbit coupling, which is strong on Pt, and can change which is lowest."], "caution": "Some of these results are doubtful; see the notes after them.", "structure": {"cell": {"a": 6.224, "b": 11.477, "c": 4.733}, "sites": [["Cs", "2a", 0, 0, 0], ["Cs", "4g", 0.4173, 0.2291, 0], ["Pt", "2c", 0, 0.5, 0], ["O", "4g", 0.2373, 0.609, 0]], "relaxed_in": "r²SCAN+rVV10", "starting_structure": "a calculated one from the Open Quantum Materials Database"}, "values": {"magnetic_order": "antiferromagnetic", "kind_of_order_is_decided_in_this_method": false, "net_moment_μB_per_formula_unit": 0.0, "site_moments_μB": {"Pt": [0.39, -0.39], "O": [0.21, -0.21]}, "with_spin_orbit": {"sizes_of_spin_moments_μB": {"Pt": 0.32, "O": 0.17}}, "without_it_on_the_same_k_points": {"sizes_of_spin_moments_μB": {"Pt": 0.39, "O": 0.21}}, "list_of_orders": [{"order": "the ground state's order (spins opposed in all of the Pt–Pt pairs at 4.73 Å, all at 6.22 Å and half at 6.94 Å)", "energy_meV_per_magnetic_atom": -0.8}, {"order": "spins opposed in all of the Pt–Pt pairs at 4.73 Å, none at 6.22 Å and half at 6.94 Å", "energy_meV_per_magnetic_atom": -0.2}, {"order": "parallel spins", "energy_meV_per_magnetic_atom": 0}, {"order": "spins opposed in none of the Pt–Pt pairs at 4.73 Å, none at 6.22 Å and half at 6.94 Å", "energy_meV_per_magnetic_atom": 0.2}]}, "ground_state": {"method": "r²SCAN+rVV10", "program": "dft", "energy_above_hull_meV_per_atom": 0}, "notes_on_the_results": {"notes": ["By their coarse meshes of k-points, the list's energies can be several meV off.", "The magnetic order is undecided, since the lowest states are too close to rank with confidence. One of them has a net moment of 1.0 μB per formula unit, and the values are for another. Spins are opposed in all of the Pt–Pt pairs at 4.73 Å and in all at 6.22 Å. The spins form alternating (101) layers, 3.8 Å apart.", "This is the lowest state found from seven collinear starts. The list's distances and energies, per Pt, are from rougher runs with fewer k-points, on the structure relaxed from parallel spins. With the full k-points, and relaxed only where that promised a gain, this state lies 0.8 meV per Pt below parallel spins. Relaxing this order promised next to no gain, so its structure is the one to which the parallel start relaxed. The gap depends on the order: in r²SCAN+rVV10 and on the same k-points, another state, with a net moment of 1.0 μB per formula unit, has a gap that is 0.15 eV narrower. The list leaves out further states, from +0.5 up."]}}